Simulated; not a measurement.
{"formula": "KMnO2", "space_group": "P2_1/m", "property": "electric field gradients and quadrupole couplings", "method": {"name": "r²SCAN+U (U = 1.7 eV on Mn)", "program": "dft", "known_error": "In our tests on 74 crystals, none a known magnet or with a U, 83 quadrupole couplings lay typically 10% from the measured ones, but small ones can be far off, and in four salts with nearly degenerate d orbitals Fe's Mössbauer splittings were mostly 1.6 to 3 times too large."}, "notes": ["The gradients are for atoms at rest. Vzz is the tensor's principal value of largest size. A coupling is the size of eQVzz/h, for the isotope's tabulated quadrupole moment Q (Stone, IAEA, INDC(NDS)-0833, 2021). A site's number counts its element's sites in the structure's order.", "The remaining notes are on the crystal's structure and ground state.", "In our tests on oxides, the gap in r²SCAN with a U missed measured ones by 0.5 eV on average, and was about as often too wide as too narrow.", "r²SCAN+U can choose the wrong magnetic order, or give one to a crystal that really has none."], "caution": "Some of these results are doubtful; see the notes after them.", "structure": {"cell": {"a": 6.239, "b": 11.32, "c": 10.107, "beta": 94.68}, "sites": [["K", "2e", 0.0767, 0.25, 0.178], ["K", "2e", 0.8325, 0.25, 0.5758], ["K", "4f", 0.0636, 0.6054, 0.1166], ["K", "4f", 0.1874, 0.0361, 0.4137], ["Mn", "2e", 0.3588, 0.25, 0.7201], ["Mn", "2e", 0.6214, 0.25, 0.272], ["Mn", "4f", 0.3637, 0.001, 0.7303], ["Mn", "4f", 0.4857, 0.1251, 0.0108], ["O", "2e", 0.2955, 0.25, 0.9452], ["O", "2e", 0.687, 0.25, 0.0547], ["O", "4f", 0.1646, 0.1213, 0.6691], ["O", "4f", 0.1921, 0.6276, 0.6587], ["O", "4f", 0.3078, 0.5018, 0.9424], ["O", "4f", 0.4235, 0.1222, 0.2289], ["O", "4f", 0.4318, 0.6263, 0.2666]], "relaxed_in": "r²SCAN+U (U = 1.7 eV on Mn)", "starting_structure": "a calculated one from the Materials Project"}, "values": {"sites": {"K1": {"Vzz_1e21_V_per_m2": -5.12, "asymmetry": 0.12, "isotope": "39K", "quadrupole_coupling_size_MHz": 7.46, "highest_NQR_line_MHz": 3.74}, "K2": {"Vzz_1e21_V_per_m2": 1.55, "asymmetry": 0.58, "isotope": "39K", "quadrupole_coupling_size_MHz": 2.26, "highest_NQR_line_MHz": 1.19}, "K3": {"Vzz_1e21_V_per_m2": -4.94, "asymmetry": 0.77, "isotope": "39K", "quadrupole_coupling_size_MHz": 7.2, "highest_NQR_line_MHz": 3.94}, "K4": {"Vzz_1e21_V_per_m2": -2.22, "asymmetry": 0.75, "isotope": "39K", "quadrupole_coupling_size_MHz": 3.24, "highest_NQR_line_MHz": 1.77}, "Mn1": {"Vzz_1e21_V_per_m2": 4.97, "asymmetry": 0.65, "Vzz_axis": "at 84° to its shortest bond (to O)", "isotope": "55Mn", "quadrupole_coupling_size_MHz": 39.7, "highest_NQR_line_MHz": 11.1}, "Mn2": {"Vzz_1e21_V_per_m2": 5.47, "asymmetry": 0.54, "Vzz_axis": "at 89° to its shortest bond (to O)", "isotope": "55Mn", "quadrupole_coupling_size_MHz": 43.6, "highest_NQR_line_MHz": 12.5}, "Mn3": {"Vzz_1e21_V_per_m2": -3.48, "asymmetry": 0.76, "isotope": "55Mn", "quadrupole_coupling_size_MHz": 27.7, "highest_NQR_line_MHz": 7.64}, "Mn4": {"Vzz_1e21_V_per_m2": 4.16, "asymmetry": 0.67, "isotope": "55Mn", "quadrupole_coupling_size_MHz": 33.2, "highest_NQR_line_MHz": 9.28}, "O1": {"Vzz_1e21_V_per_m2": -2.44, "asymmetry": 0.57, "isotope": "17O", "quadrupole_coupling_size_MHz": 1.51, "highest_NQR_line_MHz": 0.43}, "O2": {"Vzz_1e21_V_per_m2": -1.54, "asymmetry": 0.92, "isotope": "17O", "quadrupole_coupling_size_MHz": 0.952, "highest_NQR_line_MHz": 0.255}, "O3": {"Vzz_1e21_V_per_m2": -3.99, "asymmetry": 0.6, "isotope": "17O", "quadrupole_coupling_size_MHz": 2.47, "highest_NQR_line_MHz": 0.699}, "O4": {"Vzz_1e21_V_per_m2": -2.82, "asymmetry": 0.88, "isotope": "17O", "quadrupole_coupling_size_MHz": 1.75, "highest_NQR_line_MHz": 0.472}, "O5": {"Vzz_1e21_V_per_m2": -2.57, "asymmetry": 0.57, "isotope": "17O", "quadrupole_coupling_size_MHz": 1.59, "highest_NQR_line_MHz": 0.452}, "O6": {"Vzz_1e21_V_per_m2": -2.12, "asymmetry": 0.79, "isotope": "17O", "quadrupole_coupling_size_MHz": 1.31, "highest_NQR_line_MHz": 0.359}, "O7": {"Vzz_1e21_V_per_m2": -2.82, "asymmetry": 0.62, "isotope": "17O", "quadrupole_coupling_size_MHz": 1.75, "highest_NQR_line_MHz": 0.492}}}, "ground_state": {"method": "r²SCAN+U", "program": "dft", "energy_above_hull_meV_per_atom": 0, "magnetic_order": "ferrimagnetic"}, "notes_on_the_results": {"notes": ["By Löwdin's projections, Mn1's d orbitals hold 5.09 electrons, and dxy + dx²−y² − (dxz + dyz)/2 − dz² is −0.32, with z along the axis of Vzz; Mn2's d orbitals hold 5.11 electrons, and dxy + dx²−y² − (dxz + dyz)/2 − dz² is −0.31, with z along the axis of Vzz; Mn4's d orbitals hold 5.09 electrons, and dxy + dx²−y² − (dxz + dyz)/2 − dz² is −0.32, with z along the axis of Vzz. These counts move charge from anions to cations, so they compare only between sites with like neighbours, and to about 0.03 electron. A positive imbalance makes Vzz more positive, but uneven p orbitals, which aren't counted, often outweigh it.", "The gradients are those of the magnetic state, whose order, uneven filling of the orbitals or slight distortion can give a site a gradient or an asymmetry that the structure's symmetry forbids. Where it makes a site's atoms differ, the largest is given. Vzz runs from −3.48 to −3.35 at Mn3, from −2.57 to −2.43 at O5, from −2.12 to −2.02 at O6 and from −2.82 to −2.73 at O7. An NQR line leaves out the hyperfine field of that order, which would split it.", "Where the asymmetry is near 1, Vzz's sign and axis say little.", "The remaining notes are on the crystal's structure and ground state.", "Its opposed Mn moments are equal, as in an antiferromagnet, and it counts as ferrimagnetic only because no symmetry relates their sites.", "In its magnetic order, a distortion shifts atoms by up to 0.02 Å, which is averaged out in the structure that is given.", "The electrons with a U may settle in several states, and this is the lowest that a search found in this cell."]}, "run_times": {"this_property": ["r²SCAN+U single point with electric field gradients (48 atoms, 60 k-points, spin-polarised): 3.7 min on 16 vCPUs (Intel Xeon).", "r²SCAN+U single point (48 atoms, 60 k-points, spin-polarised): 7.9 min on 16 vCPUs (Intel Xeon).", "Together these used 3.1 vCPU-hours."]}}